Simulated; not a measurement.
{"formula": "Cs3Np2Cl9", "space_group": "R-3c", "property": "magnetic ground state among collinear orders", "method": {"name": "r²SCAN+U (U = 1 eV on Np)", "program": "dft", "known_error": "Our tests don't give its error for the magnetic order of a compound of Np or Pu, and it can choose the wrong order, or give one to a crystal that really has none."}, "notes": ["The moments are spins alone, and a site's is that within a sphere whose radius is about 0.4 of its atom's shortest bond.", "The values with spin–orbit coupling rest on a further run, with no atom moved and the spins started along c. All the others leave it out. A small change in an actinide's spin doesn't show that the coupling matters little.", "The moments on neptunium are the spins alone, without the orbital moment, which opposes the spin and is usually as large or larger. The real moments on neptunium, and their order, may be quite different, or they may vanish."], "caution": "Some of these results are doubtful; see the notes after them.", "values": {"magnetic_order": "antiferromagnetic", "kind_of_order_is_decided_in_this_method": true, "net_moment_μB_per_formula_unit": 0.0, "site_moments_μB": {"Np": [3.64, -3.64]}, "with_spin_orbit": {"sizes_of_spin_moments_μB": {"Np": 3.51}}, "without_it_on_the_same_k_points": {"sizes_of_spin_moments_μB": {"Np": 3.64}}, "list_of_orders": [{"order": "spins opposed in all of the Np–Np pairs at 3.94 Å, all at 5.32 Å and 1/3 at 7.79 Å", "energy_meV_per_magnetic_atom": -5.6}, {"order": "the ground state's order (spins opposed in all of the Np–Np pairs at 3.94 Å, all at 5.32 Å and all at 7.79 Å)", "energy_meV_per_magnetic_atom": -5.5}, {"order": "spins opposed in all of the Np–Np pairs at 3.94 Å, none at 5.32 Å and 2/3 at 7.79 Å", "energy_meV_per_magnetic_atom": -5.4}, {"order": "spins opposed in all of the Np–Np pairs at 3.94 Å, none at 5.32 Å and none at 7.79 Å", "energy_meV_per_magnetic_atom": -5.4}, {"order": "parallel spins", "energy_meV_per_magnetic_atom": 0}]}, "structure": {"cell": {"a": 13.403, "c": 18.524}, "sites": [["Cs", "18e", 0.3341, 0, 0.25], ["Np", "12c", 0, 0, 0.1435], ["Cl", "18e", 0.8466, 0, 0.25], ["Cl", "36f", 0.0105, 0.1851, 0.4177]], "relaxed_in": "r²SCAN+U (U = 1 eV on Np)", "starting_structure": "a calculated one from the Alexandria database"}, "ground_state": {"method": "r²SCAN+U", "program": "dft", "energy_above_hull_meV_per_atom": 29}, "notes_on_the_results": {"notes": ["By their coarse meshes of k-points, the list's energies can be several meV off.", "Spins are opposed in all of the Np–Np pairs at 3.94 Å and in all at 5.32 Å. The spins form alternating (012) layers, 3.1 to 4.2 Å apart.", "This is the lowest state found from 11 collinear starts. The list's distances and energies, per Np, are from rougher runs with fewer k-points, on the structure relaxed from parallel spins. With the full k-points, and relaxed only where that promised a gain, this state lies 5.5 meV per Np below parallel spins. Relaxing this order promised next to no gain, so its structure is the one to which the parallel start relaxed. The list leaves out further states, from −2.8 up.", "The electrons with a U may settle in several states, and this is the lowest that a search found in this cell."]}}